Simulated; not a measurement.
{"formula": "Sr8Ga16S31", "space_group": "P1", "property": "Bader charges", "method": {"name": "r²SCAN, with Bader's analysis of the density", "program": "our DFT code", "known_error": "In our tests on over 100 crystals, our DFT code's and VASP's mean charges of an element differed by 0.01 e in the median, and by about 0.3 e at most, in perchlorates, where our DFT code's match a calculation with all the electrons."}, "notes": ["Sites are numbered by element in the order of the structure's list, and are given only where an element's atoms differ by 0.05 e or more.", "A Bader charge is not an oxidation state: in a salt it's usually smaller, and in an alloy it also counts how the atoms share the space.", "Our own script averages the atoms' charges, and gives any maximum of the density on a bond between two like atoms of a non-metal or metalloid to those atoms.", "The remaining notes are on the crystal's structure and ground state.", "The gap in r²SCAN is typically 20 to 30% too narrow, by our tests."], "structure": {"cell": {"a": 11.897, "b": 12, "c": 12.148, "alpha": 104.98, "beta": 104.66, "gamma": 118.68}, "sites": [["Sr", "1a", 0, 0, 0], ["Sr", "1a", 0.003, 0.5183, 0.004], ["Sr", "1a", 0.2488, 0.7563, 0.5011], ["Sr", "1a", 0.251, 0.2619, 0.4974], ["Sr", "1a", 0.4993, 0.5094, 0.0042], ["Sr", "1a", 0.5035, 0.0115, 0.0011], ["Sr", "1a", 0.7474, 0.7577, 0.5016], ["Sr", "1a", 0.753, 0.2612, 0.4988], ["Ga", "1a", 0.0064, 0.3553, 0.2463], ["Ga", "1a", 0.0153, 0.2482, 0.7537], ["Ga", "1a", 0.0953, 0.7467, 0.7522], ["Ga", "1a", 0.1568, 0.024, 0.7511], ["Ga", "1a", 0.2378, 0.4099, 0.2443], ["Ga", "1a", 0.2367, 0.5214, 0.753], ["Ga", "1a", 0.2666, 0.9186, 0.2524], ["Ga", "1a", 0.4838, 0.2754, 0.2472], ["Ga", "1a", 0.489, 0.7717, 0.2514], ["Ga", "1a", 0.5133, 0.2472, 0.7502], ["Ga", "1a", 0.5959, 0.7484, 0.7542], ["Ga", "1a", 0.6584, 0.0263, 0.7536], ["Ga", "1a", 0.7354, 0.5202, 0.7509], ["Ga", "1a", 0.7616, 0.9976, 0.2494], ["Ga", "1a", 0.764, 0.4918, 0.2497], ["Ga", "1a", 0.986, 0.8527, 0.253], ["S", "1a", 0.0426, 0.8015, 0.0879], ["S", "1a", 0.0419, 0.8018, 0.5879], ["S", "1a", 0.0446, 0.3019, 0.5911], ["S", "1a", 0.2065, 0.4667, 0.9179], ["S", "1a", 0.2089, 0.9684, 0.416], ["S", "1a", 0.2098, 0.9683, 0.9152], ["S", "1a", 0.2155, 0.4751, 0.4343], ["S", "1a", 0.276, 0.2345, 0.2414], ["S", "1a", 0.277, 0.7248, 0.7537], ["S", "1a", 0.287, 0.7383, 0.2531], ["S", "1a", 0.3107, 0.2264, 0.749], ["S", "1a", 0.4411, 0.5452, 0.7556], ["S", "1a", 0.4541, 0.5661, 0.2504], ["S", "1a", 0.4675, 0.0763, 0.2493], ["S", "1a", 0.474, 0.0444, 0.7504], ["S", "1a", 0.5445, 0.3031, 0.0858], ["S", "1a", 0.5445, 0.303, 0.5873], ["S", "1a", 0.5427, 0.8027, 0.0881], ["S", "1a", 0.5468, 0.807, 0.591], ["S", "1a", 0.704, 0.4642, 0.4119], ["S", "1a", 0.7084, 0.9672, 0.4136], ["S", "1a", 0.7055, 0.465, 0.9138], ["S", "1a", 0.7142, 0.9718, 0.9188], ["S", "1a", 0.7755, 0.7234, 0.7514], ["S", "1a", 0.7834, 0.6939, 0.2533], ["S", "1a", 0.794, 0.2013, 0.2466], ["S", "1a", 0.8165, 0.2317, 0.7589], ["S", "1a", 0.9393, 0.5434, 0.752], ["S", "1a", 0.9641, 0.0313, 0.2487], ["S", "1a", 0.9676, 0.5293, 0.2464], ["S", "1a", 0.9765, 0.0466, 0.7566]], "relaxed_in": "r²SCAN", "starting_structure": "a calculated one from the Materials Project"}, "values": {"mean_charges_e": {"Sr": 1.59, "Ga": 1.26, "S": -1.06}, "charges_of_unlike_sites_e": {"Ga1": 0.86, "Ga2": 1.32, "Ga3": 1.32, "Ga4": 1.32, "Ga5": 0.84, "Ga6": 1.33, "Ga7": 1.32, "Ga8": 1.32, "Ga9": 1.32, "Ga10": 1.33, "Ga11": 1.32, "Ga12": 1.32, "Ga13": 1.32, "Ga14": 1.32, "Ga15": 1.32, "Ga16": 1.32, "S1": -1.07, "S2": -1.06, "S3": -1.05, "S4": -1.08, "S5": -1.05, "S6": -1.06, "S7": -1.09, "S8": -1.08, "S9": -1.06, "S10": -1.07, "S11": -1.05, "S12": -1.04, "S13": -1.05, "S14": -1.06, "S15": -1.07, "S16": -1.06, "S17": -1.06, "S18": -1.06, "S19": -1.04, "S20": -1.06, "S21": -1.06, "S22": -1.06, "S23": -1.08, "S24": -1.07, "S25": -1.06, "S26": -1.05, "S27": -1.06, "S28": -1.06, "S29": -1.07, "S30": -1.07, "S31": -1.07}, "mean_basin_volumes_Å3": {"Sr": 19.6, "Ga": 13.3, "S": 30.1}}, "ground_state": {"method": "r²SCAN", "program": "our DFT code", "energy_above_hull_meV_per_atom": 26, "magnetic_order": "none"}, "run_times": {"this_property": ["Our DFT code, r²SCAN single point with Bader charges (55 atoms, 36 k-points): 2.3 min on 16 vCPUs (Intel Xeon)."]}}